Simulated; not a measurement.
{"formula": "BaMgSiO4", "space_group": "P6_3", "property": "band gap under pressure", "method": {"name": "r²SCAN, from cells of slightly less and more volume with the shape and atoms relaxed, at 0 K", "program": "dft", "known_error": "In our tests of r²SCAN on nine mostly stiff crystals without moments, the gap's dE/d ln V was on average 1.0 eV from the measured one and its dE/dP 7 meV per GPa, though a soft crystal's error per GPa can be many times that."}, "notes": ["The remaining notes are on the crystal's structure and ground state.", "The gap in r²SCAN is typically 20 to 30% too narrow, by our tests."], "values": {"gap_slope_with_pressure_meV_per_GPa": 62.6, "gap_slope_with_log_volume_eV": -4.88, "least_direct_gap_slope_with_log_volume_eV": -4.94, "hydrostatic_bulk_modulus_GPa": 78.0}, "structure": {"cell": {"a": 9.128, "c": 8.757}, "sites": [["Ba", "2a", 0, 0, 0], ["Ba", "2b", "1/3", "2/3", 0.0172], ["Ba", "2b", "1/3", "2/3", 0.5247], ["Mg", "6c", 0.0124, 0.3317, 0.2132], ["Si", "6c", 0.0116, 0.3398, 0.8179], ["O", "6c", 0.0619, 0.3498, 0.9982], ["O", "6c", 0.0908, 0.236, 0.7326], ["O", "6c", 0.0939, 0.5343, 0.7568], ["O", "6c", 0.194, 0.7632, 0.3005]], "relaxed_in": "r²SCAN", "starting_structure": "a calculated one from the Materials Project"}, "ground_state": {"method": "r²SCAN", "program": "dft", "energy_above_hull_meV_per_atom": 22, "band_gap_eV": 4.85, "magnetic_order": "none"}, "notes_on_the_results": {"notes": ["With 2% less and more volume (steps of 0.02 in ln V), and the shape and atoms relaxed, the pressure changes by +1.62 and −1.50 GPa, which is a bulk modulus of 78.0 GPa. Each 1% of volume changes a by 0.31% and c by 0.39%.", "The r²SCAN gap changes by +100 meV when squeezed and by −95 meV when stretched, so dE/d ln V is −4.88 eV and dE/dP is 62.6 meV per GPa.", "The least direct gap changes by +102 meV when squeezed and by −95 meV when stretched, so its dE/d ln V is −4.94 eV and its dE/dP is 63.4 meV per GPa."]}, "run_times": {"this_property": ["r²SCAN relaxation in a fixed cell, 5 runs (42 atoms, 80 k-points): from 36 s (3 steps) to 63 s (5 steps) on 16 vCPUs (AMD EPYC), summing to 4.0 min.", "r²SCAN single point with band energies, 3 runs (42 atoms, 3×3×3 k-mesh, bands at 21 k-points): 22 to 28 s each on 16 vCPUs (AMD EPYC), summing to 74 s.", "Together these used 85 vCPU-minutes."]}}